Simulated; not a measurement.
{"compound": "MoSn(tBu)2(C5H5)(Me)(CO)3", "formula": "C17H26MoO3Sn", "g_per_mol": 493.1, "ligands_with_charges_guessed_from_their_bond_lengths": {"tBu": "C[C-](C)C, bound by 1 C", "C5H5": "c1cc[cH-]c1, bound by 5 C", "Me": "[CH3-], bound by 1 C", "CO": "[C-]#[O+], bound by 1 C"}, "crystal": "The start is a measured structure (at 298 K, Sharma et al., 2010, doi:10.1039/b925851e; COD 7111576). As it's used here, it's in C2/c and is made of molecules, with 4 C17H26MoO3Sn in a primitive cell.", "method": "Plane-wave PAW DFT in VASP 6.6.1, at 520 eV, without spin–orbit coupling. rev-vdW-DF2 relaxed the crystal, with its cell and in its starting symmetry unless a mode at Γ proved clearly unstable, and the free molecule. r²SCAN-D4, r²SCAN+rVV10 and, in all but the dearest crystals, PBE0-D4 are single points on those structures. The compound is taken to stay this crystal and to evaporate whole: melting, other crystal forms, the loss of a ligand and decomposition weren't calculated, so a value doesn't show that it can be sublimed. Each molecule is in a cube that keeps it over 9 Å from its images, with a dipole correction. The crystal's k-mesh is 2×2×1 for its energies, in a primitive cell of 8.5×10.4×24.0 Å, and repeats over at least 10.5 Å for its relaxation. PBE0's exact exchange is cut off at 7 Å in both phases. No larger or smaller molecule was tried in the vapour. Its vibrations weren't calculated, so it has no vapour pressure, and the crystal's stability is untested.", "known_errors": ["In a check against measurements, rev-vdW-DF2 met our marks for enthalpies and temperatures, but missed our mark for changes between like compounds. They're mostly halides, carbonyls, cyclopentadienyls and β-diketonates, with no amide or alkoxide. Some vibrations, single points and gases' shapes were redone after its first scores.", "On 69 measured crystals the enthalpy's mean error was 13% in rev-vdW-DF2, 13% in r²SCAN-D4, 19% in r²SCAN+rVV10 and 11% in PBE0-D4, with biases of +8%, +3%, +17% and +3%. Part of that is the measurements', as two of one compound differ by 13% on average, in the 39 that have several. In rev-vdW-DF2 the change between 92 like pairs was off by 14 kJ/mol (81% of its mean size), with the right sign in 40 of the 53 changes of 10 kJ/mol or more.", "On 29, the kelvins at which a measured pressure is reached were off by 8%, 12%, 8% and 12%, in that order of methods, and the pressures by a mean 1.0, 1.6, 1.0 and 1.7 powers of ten. For the 16 metal-organics, hypothetical packings included, log10 of the calculated pressure over the measured one averaged +1.2, +1.9, +0.1 and +2.4, and 9 M(acac)3's entropies of sublimation were 12 to 20% too high, which r²SCAN+rVV10's high enthalpies offset.", "Hypothetical packings were off by 24% in 25 enthalpies and 15% in 6 temperatures, in rev-vdW-DF2. The worst temperature, ZrBr4's, was off by -44%.", "A second DFT program, our DFT code, repeated 44 early crystals' static energies on the same structures. It differed by a mean 1.5% in r²SCAN+rVV10, but was always lower in rev-vdW-DF2: by 4 to 7% for compounds with carbon, and by up to 18% for halides.", "In small crystals, 680 eV (six tested) or finer grids (five) moved the static energies by 0.6% at most. Another 3 Å on the least vacuum and the mesh's least repeat (eleven) moved them by up to 0.3%, or 2% in SbI3. A larger cell for the vibrations moved six crystals' entropies by up to 1.6%, and their lowest optical modes by up to 7%, but in 39 whose first cell had forces of over 0.04 eV/Å it moved the entropy by up to 6%, and in 17 of those a low mode by 10 to 58%. ", "For a random 30 early molecules of over 35 atoms, a longer search of the gas's shapes, from another seed, gained at most 0.6 kJ/mol (0.3% of the static energy). "], "spin": {"net_unpaired_electrons": "0", "about": "No other spin of the crystal's own molecule was calculated."}, "sublimation": [{"change": "MoSn(tBu)2(C5H5)(Me)(CO)3, crystal → MoSn(tBu)2(C5H5)(Me)(CO)3, gas", "static_energy_kJ_per_mol": {"rev-vdW-DF2": 123.5, "r²SCAN-D4": 111.9, "r²SCAN+rVV10": 129.9, "PBE0-D4": 106.6, "range": "23.3 kJ/mol, 20% of their mean size"}, "enthalpy_at_298_K_kJ_per_mol_guessed_as_2RT_less": {"rev-vdW-DF2": 118.5, "r²SCAN-D4": 106.9, "r²SCAN+rVV10": 124.9, "PBE0-D4": 101.6, "range": "23.3 kJ/mol, 21% of their mean size"}}], "parts_of_the_first_static_energy_kJ_per_mol": {"parting_the_rigid_molecules_in_rev-vdW-DF2": 125.9, "their_relaxing_in_the_gas_in_rev-vdW-DF2": -2.4, "the_D4_term_of_r²SCAN-D4": 72.2, "the_D4_term_of_PBE0-D4": 114.2}, "in_rev-vdW-DF2": {"mean_bonds_Å": {"measured": {"Mo–C": 2.195, "Sn–C": 2.224, "Mo–Sn": 2.884}, "relaxed_crystal": {"Mo–C": 2.211, "Sn–C": 2.23, "Mo–Sn": 2.927}, "gas": {"Mo–C": 2.215, "Sn–C": 2.227, "Mo–Sn": 2.92}}, "crystal": {"density_g_per_cm3": 1.704, "short_contacts_between_molecules_Å": {"O···H": 2.35, "H···H": 2.14, "O···C": 3.16, "Mo···O": 4.07}, "space_group": "C2/c", "hall_symbol": "-C 2yc", "cell_Å_and_degrees": [18.88, 8.496, 23.964, 90.0, 91.245, 90.0], "fractional_sites": "Sn 0.6352 0.0436 0.8668; Mo 0.7744 0.1954 0.8668; O 0.6865 0.3303 0.9659; O 0.6968 0.2552 0.7518; O 0.8001 0.5573 0.8552; C 0.7161 0.2750 0.9279; C 0.7216 0.2320 0.7965; C 0.7892 0.4222 0.8595; C 0.6412 0.9471 0.9944; C 0.6791 0.7371 0.9279; C 0.5516 0.8045 0.9337; C 0.5204 0.2598 0.9216; C 0.5584 0.3517 0.8276; C 0.9802 0.6155 0.8358; C 0.6260 0.8948 0.7921; C 0.6269 0.8712 0.9375; C 0.5417 0.2072 0.8631; C 0.8253 0.9397 0.8615; C 0.8606 0.0374 0.8225; C 0.8391 0.0018 0.9162; C 0.8959 0.1595 0.8528; C 0.8831 0.1373 0.9110; H 0.6037 0.0431 0.0030; H 0.6952 0.9960 0.9981; H 0.6358 0.8582 0.0280; H 0.7346 0.7742 0.9331; H 0.6724 0.6839 0.8861; H 0.6700 0.6417 0.9585; H 0.5455 0.7107 0.9655; H 0.5400 0.7497 0.8928; H 0.5108 0.8943 0.9415; H 0.5614 0.3321 0.9424; H 0.5085 0.1593 0.9489; H 0.9715 0.8320 0.9183; H 0.5694 0.3200 0.7841; H 0.5120 0.4320 0.8269; H 0.6041 0.4187 0.8446; H 0.9334 0.6932 0.8304; H 0.9635 0.5152 0.8616; H 0.9934 0.5702 0.7942; H 0.5776 0.8228 0.7943; H 0.6724 0.8170 0.7900; H 0.6234 0.9687 0.7545; H 0.7957 0.8337 0.8512; H 0.8602 0.0212 0.7775; H 0.8204 0.9539 0.9553; H 0.9273 0.2531 0.8345; H 0.9033 0.2095 0.9452"}, "gas": {"MoSn(tBu)2(C5H5)(Me)(CO)3": {"search": "The learned potential OrbMol-v2 relaxed 40 shaken starts, with any groups turned, and no other isomer tried. DFT relaxed the shape that it has in the crystal's start, and the potential's lowest. They ended within 0.3 kJ/mol.", "ligand_atoms_at_bonding_distance": "Sn has 3 C; Mo has 8 C", "dipole_D": 4.16, "structure_Å": "Sn -0.557 -1.100 0.380; Mo 0.774 1.204 -0.823; O -0.324 2.045 1.999; O -1.515 0.236 -2.739; O -0.619 3.942 -1.449; C 0.041 1.664 0.950; C -0.714 0.571 -1.951; C -0.112 2.917 -1.210; C -0.199 -3.171 2.595; C 0.934 -0.997 3.156; C 1.952 -2.572 1.498; C -3.323 0.324 0.152; C -3.420 -2.089 0.799; C -2.764 -0.354 2.488; C -0.598 -2.674 -1.141; C 0.641 -2.010 2.051; C -2.681 -0.764 1.015; C 2.413 0.456 -2.379; C 2.620 1.840 -2.125; C 2.627 -0.254 -1.161; C 2.980 1.994 -0.748; C 2.976 0.698 -0.152; H -0.431 -3.918 1.819; H -1.147 -2.836 3.042; H 0.368 -3.696 3.390; H 0.017 -0.582 3.600; H 1.537 -0.151 2.789; H 1.508 -1.484 3.969; H 2.475 -3.141 2.292; H 2.638 -1.778 1.170; H 1.791 -3.265 0.656; H -3.356 0.049 -0.913; H -2.802 1.291 0.240; H -4.368 0.484 0.485; H -3.003 -2.910 1.405; H -4.482 -1.971 1.095; H -3.407 -2.405 -0.256; H -2.344 -1.114 3.165; H -3.829 -0.226 2.769; H -2.256 0.600 2.686; H -0.906 -3.624 -0.681; H 0.399 -2.798 -1.586; H -1.310 -2.410 -1.934; H 2.133 0.016 -3.333; H 2.537 2.641 -2.856; H 2.575 -1.332 -1.038; H 3.227 2.928 -0.251; H 3.225 0.472 0.883"}}}, "run_times": ["r²SCAN single point on a molecule, to choose its spin, in VASP (48 atoms): 92 s on 16 vCPUs (AMD EPYC).", "rev-vdW-DF2 relaxation of a crystal and its cell in VASP, 5 runs (192 atoms): 8,471 to 11,503 s each on 16 vCPUs (AMD EPYC, Intel Xeon).", "single points on a crystal, up to r²SCAN+rVV10, in VASP (192 atoms): 3,094 s on 16 vCPUs (Intel Xeon).", "single points on a crystal, up to PBE0, in VASP (192 atoms): 25,945 s on 32 vCPUs (AMD EPYC).", "rev-vdW-DF2 single point on a molecule in its crystal's shape, in VASP (48 atoms): 232 s on 16 vCPUs (AMD EPYC).", "a search of a molecule's shapes, with the learned potential OrbMol-v2 (48 atoms): 238 s on 8 vCPUs (Intel Xeon).", "rev-vdW-DF2 relaxation of a molecule in VASP, 2 runs (48 atoms): 1,863 to 3,228 s each on 16 vCPUs (AMD EPYC).", "single points on a molecule, up to r²SCAN+rVV10, in VASP (48 atoms): 779 s on 16 vCPUs (AMD EPYC).", "single points on a molecule, up to PBE0, in VASP (48 atoms): 263 s on 16 vCPUs (AMD EPYC)."]}